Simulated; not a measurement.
{"step": "Ti(CH3NCH2)* → Ti* + CH3NCH2*", "face": "TiN(100)", "about": "Part of a network of reactions for the thermal atomic layer deposition of TiN on itself. The slab was cut from the crystal at rev-vdW-DF2's lattice (a = 4.230 Å), and is 6.4 Å thick, with its lowest 50% of atoms held and N and Ti outermost. In rev-vdW-DF2 it had the lowest surface energy of 6 endings with the film's own formula, of 6 low-index faces that aren't polar, each in its smallest cell. In rev-vdW-DF2's tests of this slab with Cl, CO and an adatom, a finer k-mesh than the energies' moved an energy of adsorption by up to 0.03 eV (1.4%), a wider cell (where the site was the same) by 0.010 eV (0.5%), and more held layers by 0.12 eV (6.2%), where the percentages are of those energies' mean size. Its low work function can bring the program's warning of density in the vacuum, but 7.5 Å more vacuum moved the energies of NH₃, NH₂ and Br by under 0.001 eV (0.1% of their binding). Vibrations are taken on a rigid slab, so by the reduced mass the stretch of a bond to one of its N, other than H's, can be a quarter or more too low.", "method": "Plane-wave PAW DFT in our DFT code. rev-vdW-DF2 made the structures and vibrations, from starts that learned potentials proposed, and r²SCAN+rVV10, optB88-vdW and RPBE are single points on those structures. optB88-vdW is close kin to rev-vdW-DF2, so their agreement shows little, and RPBE has no dispersion, so it binds large fragments too weakly. A star marks what is adsorbed. Each fragment is alone in its cell on a clean face, where a film that grows is crowded and rough. Energies are electronic, with no zero-point energy unless they say so. The slab is Ti48N48, with its lowest 48 atoms held, in a cell of 1.07 nm² by 22.5 Å, with a dipole correction. Its k-mesh is 2×2 shifted for structures and 3×3 for energies, which are extrapolated from a Gaussian smearing of 0.2 eV. Each energy had a search for lower electronic states. rev-vdW-DF2's also tested for a magnet, and the other methods have spin only where it found one. Wavenumbers are with the slab held still, so by the reduced mass the stretch of a bond to one of its atoms is too low, by up to about half where that atom is much the lighter. Reactants and products are each at their lowest found, and apart, from runs that aren't among those timed here. Atoms count as bonded within 1.22 times the sum of their covalent radii plus 0.1 Å, and hollows of different stacking aren't told apart.", "search": "The learned potential PET-MAD began 54 scans and 120 guesses with the bonds half made, and refined the lowest, which it also tried at 72 other places. Another learned potential climbed from 32 copies of the lowest tops. DFT tried 3 of the lowest paths, and a lower one may exist. Moves between sites and conformers are taken to be faster than the step. One calculator jumped between all these structures, which is the likely cause of any warning on its trajectory's energy. This is a second and harder search, whose top is given in place of the first one's.", "known_errors": ["Against 15 barriers of small molecules on Ru, Rh, Ir and NiAl, derived from measurements (three are those of functionals that match molecular beams, one of them RPBE), the mean absolute error was 0.41 eV (46% of the mean size) in rev-vdW-DF2, 0.50 (55%) in r²SCAN+rVV10, 0.35 (39%) in optB88-vdW and 0.16 (18%) in RPBE. On average rev-vdW-DF2 put the 7 from the gas 0.56 eV (77%) too low, the 5 splittings on the surface 0.29 eV (31%) too low and the 3 recombinations 0.28 eV (22%) too high. In rev-vdW-DF2, 29 differences between them of over 0.2 eV (0.87 on average) were 58% off, and 86% had the right sign. So rev-vdW-DF2 missed our pass mark (0.2 eV and 25%, with differences under 50% off and 85% right in sign). RPBE met it. Trends between faces are barely tested. No measured case had a halogen, a precursor or a large ligand, or was on Mo or a silicide.", "In all 26 whole reactions that were checked against tabulated enthalpies (of metal halides, carbonyls and RuO₄), all four methods put the way from the gaseous precursor to the film too far uphill, by a mean 1.6 to 1.9 eV a molecule (47% to 57% of the mean size). Their spread doesn't show this error, and how it's shared among the steps is unknown.", "A random 162 steps were searched again on PET-MAD alone, about three times as hard and from another seed. In rev-vdW-DF2 its top was over 0.1 eV lower (about 14% of a typical barrier) in 24, and that much higher in 11. Only 10 of the lower ones were converged saddles that lead to the products, and those were at most 0.5 eV lower.", "As a test of the program alone, VASP made r²SCAN+rVV10 single points on the same structures for 1099 steps of smaller fragments without spin. Its barriers differed from our DFT code's by a mean 0.004 eV (0.6% of their mean size), and by at most 0.03."], "outcome": "The top is a saddle that was converged on DFT's forces, with a negative curvature along its mode. DFT relaxations from its two sides gave the structures before and after it. Those could stop at 0.05 eV/Å, so either may be a shelf and no true minimum.", "top_above_the_reactants_eV": {"rev-vdW-DF2": 1.63, "r²SCAN+rVV10": 1.88, "optB88-vdW": 1.59, "RPBE": 1.71, "range": "0.29 eV, 17% of their mean size (0.29 eV without RPBE)"}, "reaction_energy_eV": {"rev-vdW-DF2": 1.61, "r²SCAN+rVV10": 1.9, "optB88-vdW": 1.57, "RPBE": 1.6, "range": "0.33 eV, 20% of their mean size (0.33 eV without RPBE)", "signs": "agree"}, "rates": {"about": "By transition-state theory, at kT/h over the highest in free energy of the top and the two sides, with no tunnelling, diffusion or count of equivalent paths. Where two fragments meet, a constant is per site, and is to be multiplied by both coverages. The adsorbate's atoms vibrate harmonically on a rigid slab, with imaginary modes and those under 50 cm⁻¹ raised to that, which understates the entropy of what is loosely bound.", "°C": [200, 300, 400], "forward": {"rev-vdW-DF2_zero_point_change_to_the_top_eV": 0.01, "rev-vdW-DF2_prefactor_over_the_top_at_300_°C_per_s": "7.8e+12", "log10_rate_constant_per_s": {"rev-vdW-DF2": [-4.7, -1.6, 0.6], "r²SCAN+rVV10": [-7.3, -3.7, -1.2], "optB88-vdW": [-4.2, -1.2, 0.9], "RPBE": [-5.5, -2.2, 0.1], "range": [3.1, 2.5, 2.1], "range_without_RPBE": [3.1, 2.5, 2.1]}}, "backward": {"rev-vdW-DF2_zero_point_change_to_the_top_eV": -0.02, "rev-vdW-DF2_prefactor_over_the_top_at_300_°C_per_s": "1.1e+12", "log10_rate_constant_per_s": {"rev-vdW-DF2": [12.0, 12.0, 12.0], "r²SCAN+rVV10": [12.5, 12.4, 12.4], "optB88-vdW": [12.0, 12.0, 12.0], "RPBE": [11.1, 11.3, 11.4], "range": [1.4, 1.1, 1.0], "range_without_RPBE": [0.5, 0.4, 0.4]}}}, "in_rev-vdW-DF2": {"apart": {"Ti(CH3NCH2)*": "Ti to 1 N and 4 Ti; N to 1 Ti", "Ti*": "Ti to 2 N and 2 Ti", "CH3NCH2*": "N to 1 Ti"}, "along_the_path": {"before": {"eV_against_the_top_on_the_structures_mesh": -0.39, "parting_Ti1–C2_Å": 2.15, "bonded": "Ti to 2 N and 2 Ti; C to 1 Ti; N to 1 Ti"}, "top": {"eV_against_the_top_on_the_structures_mesh": 0.0, "parting_Ti1–C2_Å": 3.22, "bonded": "Ti to 2 N and 2 Ti; N to 1 Ti"}, "after": {"eV_against_the_top_on_the_structures_mesh": -0.02, "parting_Ti1–C2_Å": 3.95, "bonded": "Ti to 2 N and 2 Ti; N to 1 Ti"}}, "at_the_top": {"bonds_to_the_slab_Å": {"Ti1–N(s)": [2.03, 2.03], "Ti1–Ti(s)": [2.41, 2.48], "N5–Ti(s)": [2.21]}, "own_bonds_Å": {"C2–H3": 1.1, "C2–H4": 1.09, "C2–N5": 1.32, "N5–C6": 1.45, "C6–H7": 1.11, "C6–H8": 1.1, "C6–H9": 1.1}, "bader_charge_e": 0.42, "bader_charges_e": {"Ti1": 0.81, "C2": 0.41, "H3": -0.0, "H4": 0.03, "N5": -1.14, "C6": 0.32, "H7": -0.02, "H8": -0.0, "H9": 0.02}, "work_function_eV": {"clean": 3.17, "with_it": 2.9}, "d_band_centre_of_the_bonded_atoms_when_clean_eV": 0.79, "largest_move_of_a_slab_atom_Å": 0.2, "wavenumbers_cm-1": "47i 93 108 154 177 195 206 257 298 356 520 636 752 947 1058 1082 1200 1322 1372 1425 1436 1478 2795 2931 2970 3016 3103", "structure_Å": "Ti1 0.00 0.00 1.61; C2 -2.03 -2.25 2.70; H3 -1.60 -2.12 3.70; H4 -2.71 -1.48 2.33; N5 -2.06 -3.44 2.14; C6 -1.24 -4.45 2.79; H7 -0.19 -4.38 2.41; H8 -1.20 -4.30 3.88; H9 -1.62 -5.45 2.58; Ti(s) 0.96 1.47 -0.14; Ti(s) -0.91 -1.35 -0.16; N(s) -1.15 0.83 0.15; N(s) 1.19 -0.72 0.14; Ti(s) -2.49 -3.72 -0.01"}}, "run_times": ["a search for a fragment's poses with the learned potential PET-MAD (105 atoms): 1,788 s on 16 vCPUs (Intel Xeon Platinum 8488C).", "a search for a step's saddles with the learned potential PET-MAD (105 atoms): 3,119 s on 16 vCPUs (Intel Xeon 6975P-C).", "rev-vdW-DF2 search for a saddle and its ends in our DFT code, with the learned potential PET-MAD choosing the steps (105 atoms): 2,315 s on 16 vCPUs (Intel Xeon 6975P-C).", "rev-vdW-DF2 relaxation of a slab in our DFT code (96 atoms): 72 s on 16 vCPUs (Intel Xeon).", "rev-vdW-DF2 single point on a slab in our DFT code, with a search for lower electronic states, 2 runs (96 atoms): 50 to 317 s each on 16 vCPUs (AMD EPYC, Intel Xeon).", "r²SCAN+rVV10 single point on a slab in our DFT code, with a search for lower electronic states, 2 runs (96 to 105 atoms): 131 to 325 s each on 16 vCPUs (AMD EPYC, AMD EPYC 9755).", "optB88-vdW single point on a slab in our DFT code, with a search for lower electronic states, 2 runs (96 to 105 atoms): 105 to 136 s each on 16 vCPUs (AMD EPYC 9755, Intel Xeon).", "RPBE single point on a slab in our DFT code, with a search for lower electronic states, 2 runs (96 to 105 atoms): 47 to 68 s each on 16 vCPUs (Intel Xeon, Intel Xeon 6975P-C).", "searches for saddles and their ends with a learned potential, and not DFT (105 atoms): 27 s on one shared H100.", "rev-vdW-DF2 single point on a slab in our DFT code, with a search for lower electronic states (105 atoms): 308 s on 32 vCPUs (AMD EPYC 9755).", "rev-vdW-DF2 force constants of an adsorbate by finite differences in our DFT code, 2 runs (105 atoms): 1,003 to 1,042 s each on 16 vCPUs (AMD EPYC 9755, Intel Xeon 6975P-C)."]}